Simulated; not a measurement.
{"formula": "SeS2", "space_group": "P1", "property": "relaxed structure and formation energy", "method": {"name": "r²SCAN+rVV10", "program": "dft", "known_error": "On crystals of molecules or chains in our tests, it missed measured formation enthalpies by 0.07 eV per atom and volumes by 3% on average. Its competing phases and elements may have used one too. Put on one zero, their energies agreed within 0.13 meV per atom in nine of ten, but about one magnetic run in fifty ended in another state."}, "notes": ["A learned potential took the relaxation's first steps, and DFT finished it. No distortion of lower symmetry was looked for, except any that an order of spins or orbitals brings, so the crystal may be unstable against one.", "The hull is built from a list of measured and predicted phases of these elements, in the same method. Most of those were relaxed by a learned potential and then loosely by DFT, which in a few left the potential's cell as it was.", "A label such as Se1 counts that element's sites, in the structure's order.", "The formation energy is relative to trigonal Se and orthorhombic S₈.", "Our list of phases has no other structure of this formula, so none was compared.", "The gap in r²SCAN+rVV10 is typically 20 to 30% too narrow, by our tests."], "values": {"formation_energy_eV_per_atom": 0.045, "energy_above_hull_meV_per_atom": 45, "cohesive_energy_eV_per_atom": 2.91, "band_gap_eV": 1.73, "gap_is_direct": false, "least_direct_gap_eV": 2.27, "density_g_per_cm3": 2.9, "volume_Å3_per_atom": 27.3, "magnetic_order": "none", "dimensions_of_bonding": 1, "is_polar": true, "nearest_neighbours_Å": {"S–S": 2.05, "Se–S": 2.22}, "neighbours": {"Se1": "1 S at 2.22 Å and 1 Se at 2.36 Å (S–Se–Se 103°)", "Se2": "1 S at 2.22 Å and 1 Se at 2.36 Å (S–Se–Se 103°)", "S1": "1 S at 2.05 Å and 1 Se at 2.22 Å (S–S–Se 104°)", "S2": "1 S at 2.05 Å and 1 Se at 2.22 Å (S–S–Se 107°)", "S3": "2 S at 2.05 and 2.08 Å (106° apart)", "S4": "2 S at 2.05 and 2.08 Å (106° apart)"}, "lowest_mixture_of_other_formulas": [{"formula": "S", "share_of_atoms": 0.667}, {"formula": "Se", "share_of_atoms": 0.333}], "energy_above_that_mixture_meV_per_atom": 45}, "structure": {"cell": {"a": 4.532, "b": 6.285, "c": 6.257, "alpha": 78.89, "beta": 88.56, "gamma": 69.65}, "sites": [["Se", "1a", 0, 0, 0], ["Se", "1a", 0.0176, 0.0066, 0.3744], ["S", "1a", 0.1636, 0.3077, 0.3815], ["S", "1a", 0.5703, 0.2996, 0.8747], ["S", "1a", 0.7155, 0.5695, 0.7451], ["S", "1a", 0.752, 0.5701, 0.4123]], "relaxed_in": "r²SCAN+rVV10", "before_relaxation": {"source": "a calculated one from the Alexandria database", "space_group": "P1", "cell": {"a": 5.247, "b": 6.632, "c": 6.703, "alpha": 79.64, "beta": 88.19, "gamma": 67.35}, "sites": [["Se", "1a", 0, 0, 0], ["Se", "1a", 0.0009, 0.0003, 0.3513], ["S", "1a", 0.1286, 0.2784, 0.387], ["S", "1a", 0.6095, 0.2814, 0.8707], ["S", "1a", 0.732, 0.5329, 0.7411], ["S", "1a", 0.7645, 0.5316, 0.4316]]}}, "notes_on_the_results": {"notes": ["The strongest bonds, judged by their lengths, form chains, and the shortest contact between those is Se–S at 3.33 Å.", "No moments survive from a start with parallel spins.", "The band gap is indirect, from the zone-boundary point k = (0.5, 0.5, 0) to the zone-boundary point k = (0, 0.5, 0.5). The least direct gap lies at the zone-boundary point k = (0, 0.5, 0.5). Here k is in the reciprocal axes of the conventional cell."]}, "run_times": {"relaxation_and_ground_state": ["The learned potential PET-MAD, first guess at the structure, which DFT may not use (6 atoms): 9 s on 4 vCPUs (Intel Xeon).", "r²SCAN+rVV10 single point (6 atoms, 60 k-points, spin-polarised): 13 s on 4 vCPUs (AMD EPYC).", "r²SCAN+rVV10 relaxation, 3 runs (6 atoms): from 5 s (60 k-points, 2 steps) to 15 s (240 k-points, 4 steps) on 16 vCPUs (AMD EPYC), summing to 28 s.", "r²SCAN+rVV10 single point with band energies (6 atoms, 60 k-points, bands at 214 k-points): 11 s on 16 vCPUs (AMD EPYC).", "r²SCAN+rVV10 single point with band energies, 2 runs (6 atoms, 60 k-points): 10 s (bands at 61 k-points) and 10 s (bands at 15 k-points) on 4 vCPUs (AMD EPYC).", "Together these used 13 vCPU-minutes."]}}